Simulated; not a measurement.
{"formula": "TaMnCoIr", "space_group": "Pmmm", "property": "plasma frequency and Fermi velocity", "method": {"name": "r²SCAN", "program": "The DFT code and BoltzTraP2 26.3.1", "known_error": "In our tests on 28 metals, its plasma frequencies missed the measured ones by 13% in the median and were mostly too high, most of all in the magnets Fe and FeSn, at 1.7 and 2.6 times the measured."}, "notes": ["BoltzTraP2 interpolated the bands from 540 irreducible k-points. The sums over the Fermi surface are at 300 K, without spin–orbit coupling. The plasma frequency is Drude's, unscreened. All electrons are taken to have one mean free path λ, which isn't calculated. Correlations that make electrons heavier are left out.", "These are the figures of the magnetic order that is given, and can change much with that order.", "The remaining notes are on the crystal's structure and ground state.", "r²SCAN puts the magnetic metals Cr, Fe and Co too low in energy beside many of their compounds, so one that has been made can seem unstable, most of all where that element is among its competing phases.", "r²SCAN can give a metal moments that are too large, or that the real one lacks, and can choose the wrong order."], "caution": "The crystal's structure or ground state is in some doubt; see the notes after the results.", "structure": {"cell": {"a": 3.093, "b": 4.349, "c": 4.305}, "sites": [["Ta", "1a", 0, 0, 0], ["Mn", "1g", 0, 0.5, 0.5], ["Co", "1f", 0.5, 0.5, 0], ["Ir", "1d", 0.5, 0, 0.5]], "relaxed_in": "r²SCAN", "starting_structure": "a calculated one from the Alexandria database"}, "values": {"plasma_frequency_eV": 4.37, "rms_fermi_velocity_1e5_m_per_s": 4.94, "resistivity_times_mean_free_path_1e-16_ohm_m2": 13.6, "lowest_plasma_frequency_eV": 3.66, "highest_plasma_frequency_eV": 5.03, "resistivity_times_mean_free_path_along_best_axis_1e-16_ohm_m2": 10.5, "resistivity_times_mean_free_path_along_worst_axis_1e-16_ohm_m2": 18.9, "spin_polarisation_of_current_percent": 54}, "ground_state": {"method": "r²SCAN", "program": "dft", "energy_above_hull_meV_per_atom": 63, "magnetic_order": "ferromagnetic"}, "notes_on_the_results": {"notes": ["The plasma frequency is 5.03 eV along c, 4.31 along a and 3.66 along b, with a root mean square of 4.37.", "The resistivity times λ is 10.5 × 10⁻¹⁶ Ω m² along c, 13.8 along a and 18.9 along b, with a harmonic mean of 13.6.", "The mean plasma frequency is 3.83 eV for the majority spin and 2.11 eV for the minority spin, which add in squares. In these sums the two spins have 0.37 and 0.07 states per eV and atom, with root-mean-square velocities of 4.71 and 6.02 × 10⁵ m/s. With one relaxation time, the current's spin polarisation is 54%, in favour of the majority spin.", "The remaining notes are on the crystal's structure and ground state.", "The crystal's relaxation moved far from the starting structure."]}, "run_times": {"this_property": ["r²SCAN single point with band energies, 3 runs (4 atoms, 3,630 k-points, spin-polarised): from 14 s (bands at 216 k-points) to 21 s (bands at 320 k-points) on 16 vCPUs (AMD EPYC), summing to 52 s.", "BoltzTraP2, band interpolation and Boltzmann transport, 2 runs (4 atoms, 10 bands): 15 s (540 irreducible k-points) and 16 s (216 irreducible k-points) on 4 vCPUs (AMD EPYC).", "Together these used 16 vCPU-minutes."]}}